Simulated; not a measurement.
{"formula": "SrF2", "space_group": "Fm-3m", "property": "the optical frequencies, with the atoms that move in each", "method": {"name": "lattice dynamics at Γ, starting from the crystal as relaxed in r²SCAN-L", "program": "VASP 6.6.1", "run_in": "r²SCAN-L", "as_run": ["VASP calculated the vibrations at Γ from displacements in r²SCAN-L, for the relaxed crystal."], "in_general": "The harmonic frequencies at the zone centre of the primitive cell are calculated in the ground state's own method and magnetic order, for a metal or an insulator. They leave out the longitudinal shift, anharmonicity and the rest of the zone, so they can't show that a crystal is stable. Against 15 or more crystals' measurements, r²SCAN's and HSE06's highest frequency was typically 2 or 3% off, more if soft. Our DFT code gives the force constants, or VASP the forces on displaced atoms, from which our own scripts take them. The scripts impose the crystal's symmetry and the acoustic sum rule, and find the modes."}, "notes": ["VASP calculated the vibrations at Γ from displacements in r²SCAN-L, for the relaxed crystal."], "structure": {"cell": {"a": 5.792}, "sites": [["Sr", "4a", 0, 0, 0], ["F", "8c", 0.25, 0.25, 0.25]], "relaxed_in": "r²SCAN-L", "starting_structure": "a measured one from the Crystallography Open Database"}, "values": {"lowest_optical_vibration_at_Γ_in_cm⁻¹": 223, "highest_vibration_at_Γ_without_the_longitudinal_shift_in_cm⁻¹": 289}, "notes_on_the_results": {"notes": ["Optical vibrations at Γ in cm⁻¹, each with the element that has the largest share of its kinetic energy: 223 (×3, 70% F), 289 (×3, 100% F). In a polar crystal these are the transverse frequencies.", "Each element's frequency in cm⁻¹, if one of its atoms moved in every primitive cell, all in step, with the other atoms held, as a root mean square over sites and directions: Sr 123 and F 243. The root mean square of all the frequencies at Γ, with the three acoustic ones as zero, is 211 cm⁻¹."]}, "run_times": {"this_calculation": ["VASP, r²SCAN-L forces in one displaced cell for Γ phonons, 2 runs (3 atoms, 6×6×6 k-mesh): 61 to 65 s each on 16 vCPUs (AMD EPYC)."]}}